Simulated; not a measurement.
{"material": "Pn-3m SiC₂N₄(110), distorted by relaxation, on monolayer HfSe₂", "what": "A dielectric film's permittivity, and the inverse capacitance of its ideal interface, calculated in r²SCAN+rVV10", "check_against_measurements": "The interface capacitance from this method failed its check against measurements, so it is only an ideal, abrupt interface's and shouldn't be taken for a real device's. On six measured capacitors it did worse than guessing, being about 60 m²/F too low for two of amorphous Al₂O₃, for which sapphire stood in, and from 7 too low to 9 too high for the others. The permittivities were far better than guessing, but also missed the bars that were set beforehand: the static one through a few crystals with soft modes, and the electronic one narrowly.", "cell": {"method": "Both lattices are from r²SCAN+rVV10 in VASP, and the channel is strained to fit the film. This is the pair's smallest fit, whose faces needn't be those that would grow. The learned potential PET-MAD, with D3's dispersion, relaxed 32 placings and chose the endings and how the two lie, on a thicker channel that was then cut to one layer. r²SCAN+rVV10 in our DFT code then relaxed the stack to 0.01 eV/Å, within any symmetry that it nearly had, and with the channel's furthest plane of atoms held where that potential left it. The DFT runs have no spin. It wasn't searched for unstable modes, and nothing tests whether the two would react.", "film": {"bulk_lattice_lengths_A": [6.639, 6.639, 6.639], "atoms": 140, "thickness_between_outer_atoms_A": 18.0, "plane_at_the_interface_before_relaxing": "2 N"}, "channel": {"bulk_lattice_lengths_A": [3.755, 3.755, 6.19], "atoms": 30, "thickness_between_outer_atoms_A": 3.5, "plane_at_the_interface_before_relaxing": "10 Se", "strain_in_the_plane": "+2.1% and +0.0%"}, "shortest_distance_across": "2.15 Å, from the channel's Hf to the film's N"}, "warnings": ["The film meets the channel with a bare cut of its crystal, whose atoms lack neighbours. A real, passivated face may lie further off, and each Å of vacuum adds 11.3 m²/F.", "Some of these results are doubtful; see the notes after them."], "definitions": "The permittivity is along the film's normal. For a film of thickness t, 1/C per area is t/(ε ε₀) plus this one interface's inverse capacitance, and a capacitor's other interface adds its own. t counts from where the film would begin if all its atoms had the density of its middle, and each Å by which that plane is moved into the film adds 11.29/ε m²/F. A negative value only means that the film acts thinner than t. The added oxide thickness is the same quantity in Å of SiO₂. The channel's quantum capacitance is left out, and is a further term in series, which can be far larger. Here t counts from 1.01 Å above the channel's highest atom. Our DFT code's own output counts t from the input's dielectric_boundary, midway between the two sides, so it prints another value.", "with_relaxed_ions": {"method": "r²SCAN+rVV10, on 4×2 k-points with 0.026 eV of Fermi–Dirac smearing. A charged sheet over the film draws in 3×10¹² electrons per cm², and the values come from a straight line through the potential's change in the film. The ions relax in its field, at 0 K, with the film free along its normal and in shear but clamped in its plane. In a first attempt the gate moved an atom by 0.12 Å, so the stack was relaxed more tightly beforehand. That moved atoms up to 0.10 Å from the structure below, and for these values t counts from 1.00 Å above the highest atom under the film.", "program": "Our DFT code (PAW, 500 eV)", "known_error": "The permittivity was a median of 4% from measurements at room temperature, on 39 crystals, but four of the five measured above 30 came out 18 to 110% too high. The inverse capacitance failed its check, and in trials on about 40 stacks a thicker film, a tighter relaxation or an electrode's finer k-mesh moved it by up to 0.8 m²/F, but for one that then fell into another structure.", "warnings": ["Some of these results are doubtful; see the notes after them."], "why_null": "The gate moved an atom by 0.12 Å, which is no longer a linear response. The film is too thin or uneven for one permittivity, which varies by 6% in its middle. The bulk crystal is unstable at 0 K in this functional, so the static permittivity depends on how the film has distorted. The inverse capacitance's own estimated error is 1.7 m²/F.", "errors_from_the_lines_bend_and_any_leak_alone": {"permittivity": 0.3, "inverse_capacitance_m2_per_F": 2.0}, "static_permittivity": null, "inverse_interface_capacitance_m2_per_F": null, "added_oxide_thickness_A": null, "notes_on_the_results": {"warnings": ["The gate stack's results may be far off because 0.6% of the carriers leaked into the film. Try fewer carriers or a smaller smearing width. If the film atoms closest to the channel are conducting, move dielectric_boundary past them.", "The gate stack's results may be inaccurate because the permittivity varies by 6.4% near the middle of the film. Use a thicker film of one material."]}}, "with_frozen_ions": {"method": "r²SCAN+rVV10, on 4×2 k-points with 0.026 eV of Fermi–Dirac smearing. A charged sheet over the film draws in 3×10¹² electrons per cm², and the values come from a straight line through the potential's change in the film. The ions are frozen.", "program": "Our DFT code (PAW, 500 eV)", "known_error": "The permittivity was 5% too high on average, against 36 measured crystals. This inverse capacitance wasn't compared with measurements. A k-mesh twice as fine moved it by up to 0.3 m²/F on ten electrodes. VASP repeated it within 0.5 on five of the six stacks that had a value in both codes.", "warnings": ["Some of these results are doubtful; see the notes after them."], "why_null": "The film is too thin or uneven for one permittivity, which varies by 3% in its middle. The inverse capacitance's own estimated error is 1.5 m²/F.", "errors_from_the_lines_bend_and_any_leak_alone": {"permittivity": 0.08, "inverse_capacitance_m2_per_F": 2.0}, "electronic_permittivity": null, "inverse_interface_capacitance_m2_per_F": null, "added_oxide_thickness_A": null, "notes_on_the_results": {"warnings": ["The gate stack's results may be far off because 0.5% of the carriers leaked into the film. Try fewer carriers or a smaller smearing width. If the film atoms closest to the channel are conducting, move dielectric_boundary past them.", "The gate stack's results may be inaccurate because the permittivity varies by 3.3% near the middle of the film. Use a thicker film of one material."]}}, "bulk_crystal": {"method": "The dielectric response of the film's bulk crystal in r²SCAN+rVV10, along the film's normal, at 0 K and in a fixed cell", "program": "our DFT code", "known_error": "Against measurements, the electronic value was 5% too high on average (41 crystals). The static one was a median of 5% off (43), but up to 60% too high where a mode is soft, and over three times too high in rutile.", "why_null": "The crystal has an unstable mode at 0 K, and so no static permittivity.", "pressure_at_this_lattice_GPa": -0.1, "static_permittivity": null, "electronic_permittivity": 2.49}, "structure": {"about": "As relaxed above. The first 140 atoms are the film's.", "cell_in_the_plane_A": [[6.639, 0.0], [0.0, 18.779]], "symbols": "N C N Si Si C C N N N N N N C C N N Si Si C C N N N N N N C C N N Si Si C C N N N N N N C C N N Si Si C C N N N N N N C C N N Si Si C C N N N N N C N N C N Si Si C C N N N N N N C C N N Si Si C C N N N N N N C C N N Si Si C C N N N N N N C C N N Si Si C C N N N N N N C C N N Si Si C C N N N N N C N Se Hf Se Se Hf Se Se Hf Se Se Hf Se Se Hf Se Se Hf Se Se Hf Se Se Hf Se Se Hf Se Se Hf Se", "positions_A": "2.05 -1.07 27.83; 1.44 -0.14 28.24; 0.78 0.87 28.70; 5.97 1.12 27.94; 2.98 5.62 27.77; 4.35 3.38 28.57; 4.68 7.66 27.01; 3.68 4.40 28.66; 5.01 2.38 28.58; 4.16 6.57 26.99; 5.19 8.76 26.93; 2.00 4.98 26.53; -0.46 1.55 26.25; 1.08 5.18 25.79; 0.57 1.71 25.65; 0.12 5.31 25.06; 1.58 1.95 25.01; -0.55 5.77 23.59; 2.67 1.38 23.88; 5.24 8.53 23.65; 4.25 3.69 23.34; 5.01 9.72 23.56; 5.51 7.37 23.72; 3.67 2.65 23.38; 4.80 4.76 23.21; 1.81 0.78 22.52; 0.60 5.74 22.35; 0.72 0.96 22.03; 1.55 6.24 21.80; -0.38 1.06 21.55; 2.50 6.74 21.24; -1.17 1.53 20.12; 3.67 6.87 20.03; 4.74 4.29 20.09; 5.16 9.28 20.34; 4.62 5.48 19.94; 4.90 3.11 20.26; 4.66 8.19 20.39; 5.70 10.35 20.30; 2.94 7.16 18.53; -0.11 1.39 18.81; 2.04 6.83 17.79; 0.94 1.82 18.39; 1.18 6.48 17.02; 2.00 2.22 17.98; -0.17 6.83 16.06; 2.89 2.52 16.57; 5.36 9.40 16.74; 4.64 4.71 16.58; 4.90 10.49 17.05; 5.88 8.35 16.51; 3.99 3.75 16.92; 5.28 5.69 16.31; 1.86 21.77 15.33; 0.27 6.84 14.44; 0.77 2.72 14.86; 1.05 6.98 13.54; -0.33 2.52 14.40; 1.77 7.17 12.59; 5.89 1.95 12.80; 3.12 6.68 11.70; 4.17 4.13 12.06; 4.98 8.55 12.58; 3.38 5.05 11.93; 4.90 3.18 12.15; 4.51 7.51 12.17; 5.49 9.52 13.06; 0.60 1.61 11.91; 1.27 0.57 12.27; 3.03 9.63 10.75; 2.02 6.68 28.71; 1.39 7.71 28.63; 0.76 8.76 28.64; 6.45 9.68 27.58; 4.32 14.67 27.23; 5.30 12.15 28.10; 4.98 17.27 27.89; 4.76 13.22 27.97; 5.83 11.08 28.30; 4.97 16.03 27.87; 5.03 18.45 27.91; 2.67 14.65 26.87; 0.76 10.18 26.26; 1.80 15.26 26.30; 1.84 10.35 25.77; 0.90 15.78 25.69; 2.93 10.51 25.26; -0.52 15.79 24.82; 3.91 10.90 23.97; 4.46 18.06 24.65; 4.95 13.37 24.97; 3.64 18.90 24.42; 5.30 17.22 24.90; 4.82 12.30 24.52; 5.10 14.49 25.54; 3.03 11.43 22.63; -0.30 15.23 23.24; 1.90 11.63 22.24; 0.38 15.50 22.27; 0.79 11.88 21.85; 0.98 15.75 21.26; -0.22 11.85 20.48; 2.27 15.69 20.17; 4.30 13.75 20.60; 3.64 18.20 20.02; 3.30 14.42 20.60; 5.29 13.07 20.66; 3.08 17.14 20.16; 4.16 19.27 19.87; 1.61 15.37 18.63; 0.75 12.21 19.13; 0.62 15.55 17.97; 1.86 12.13 18.69; -0.38 15.65 17.29; 2.99 12.10 18.23; -0.82 16.43 15.84; 3.66 11.56 16.78; 4.34 18.85 16.15; 4.53 14.08 15.61; 3.75 19.89 16.20; 4.92 17.79 16.11; 4.33 13.01 16.04; 4.74 15.21 15.08; 2.49 10.96 15.76; 0.49 16.65 14.84; 1.41 11.08 15.21; 1.42 16.12 14.28; 0.33 11.15 14.69; 2.32 15.52 13.74; -0.06 10.81 13.03; 3.97 15.54 13.40; 5.10 13.18 12.53; 4.75 18.16 12.97; 4.39 14.16 12.54; 5.78 12.19 12.45; 4.66 16.94 12.92; 4.89 19.34 13.04; 1.40 10.51 12.30; 2.20 10.04 11.52; 1.89 -0.38 12.57; 1.37 1.97 6.10; 0.24 0.09 7.59; 2.45 0.08 9.12; 1.38 5.76 6.18; 0.28 3.80 7.65; 2.46 3.73 9.16; 4.74 3.94 6.06; 3.57 1.90 7.60; 5.76 1.93 9.12; 1.57 9.46 6.54; 0.15 7.58 7.80; 2.51 7.18 9.47; 4.63 7.77 6.51; 3.63 5.58 7.63; 5.80 5.61 9.28; 1.38 13.21 6.12; 0.27 11.43 7.75; 2.33 11.90 9.34; 4.63 11.17 6.46; 3.51 9.62 8.65; 6.02 9.51 9.50; 1.38 17.02 6.08; 0.30 15.16 7.62; 2.47 15.24 9.16; 4.75 15.05 6.02; 3.64 13.28 7.59; 5.78 13.37 9.22; 4.60 0.10 6.00; 3.60 16.98 7.56; 5.77 17.02 9.14"}, "notes_on_the_results": {"warnings": ["In the film's middle, bonds have changed by 0.01 Å rms and the spacing by −17.2%. So it is no longer quite the named crystal."]}, "run_times": ["structure search with the learned potential PET-MAD and D3 (200 atoms): 822 s on 16 vCPUs (AMD EPYC).", "r²SCAN+rVV10 relaxation of the stack in our DFT code (170 atoms): 3,671 s on 32 vCPUs (AMD EPYC).", "r²SCAN+rVV10 gating of the stack with frozen ions in our DFT code (170 atoms): 541 s on 32 vCPUs (AMD EPYC).", "r²SCAN+rVV10 gating of the stack with relaxed ions in our DFT code, 2 runs (170 atoms): 4,069 to 4,402 s each on 60 vCPUs (AMD EPYC, Intel Xeon).", "r²SCAN+rVV10 dielectric response of the bulk crystal in our DFT code (14 atoms): 50 s on 16 vCPUs (AMD EPYC)."]}